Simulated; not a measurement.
{"formula": "Ba2PtSnO6", "space_group": "R-3m", "property": "relaxed structure and formation energy", "method": {"name": "r²SCAN", "program": "dft", "known_error": "On oxides and halides in our tests, it missed measured formation enthalpies by 0.07 eV per atom and volumes by 1% on average. Its competing phases and elements may have used any of our builds. Put on one zero, their energies agreed within 0.13 meV per atom in nine of ten, but about one magnetic run in fifty ended in another state."}, "notes": ["A learned potential took the relaxation's first steps, and DFT finished it. No distortion of lower symmetry was looked for, except any that an order of spins or orbitals brings, so the crystal may be unstable against one.", "The values with spin–orbit coupling rest on a further run, with no atom moved. All the others leave it out.", "The hull is built from a list of measured and predicted phases of these elements, in the same method. Most of those were relaxed by a learned potential and then loosely by DFT, which in a few left the potential's cell as it was.", "In our tests the cohesive energies of 22 transition metals missed by 0.4 eV per atom on average, and a compound carries its elements' errors in proportion.", "A label such as Ba1 counts that element's sites, in the structure's order.", "The formation energy is relative to bcc Ba, fcc Pt, grey Sn and O₂ molecules.", "Our list of phases has no other structure of this formula, so none was compared.", "In our tests on compounds of Rh, Ir, Pd, Pt or Au with oxygen or a halogen, the gap in r²SCAN was typically 30 to 50% narrower than HSE06's, which may itself be too wide."], "structure": {"cell": {"a": 5.838, "c": 29.654}, "sites": [["Ba", "6c", 0, 0, 0.1282], ["Ba", "6c", 0, 0, 0.2862], ["Pt", "3a", 0, 0, 0], ["Pt", "3b", 0, 0, 0.5], ["Sn", "6c", 0, 0, 0.4071], ["O", "18h", 0.1526, 0.8474, 0.4555], ["O", "18h", 0.1606, 0.8394, 0.0402]], "relaxed_in": "r²SCAN", "before_relaxation": {"source": "a calculated one from the Alexandria database", "space_group": "R-3m", "cell": {"a": 5.924, "c": 30.095}, "sites": [["Ba", "6c", 0, 0, 0.1268], ["Ba", "6c", 0, 0, 0.2856], ["Pt", "3a", 0, 0, 0], ["Pt", "3b", 0, 0, 0.5], ["Sn", "6c", 0, 0, 0.407], ["O", "18h", 0.1522, 0.8478, 0.4554], ["O", "18h", 0.1587, 0.8413, 0.0411]]}}, "values": {"formation_energy_eV_per_atom": -2.037, "energy_above_hull_meV_per_atom": 64, "cohesive_energy_eV_per_atom": 5.04, "band_gap_eV": 1.58, "gap_is_direct": false, "least_direct_gap_eV": 1.63, "density_g_per_cm3": 7.79, "volume_Å3_per_atom": 14.59, "magnetic_order": "none", "formation_energy_with_spin_orbit_eV_per_atom": -2.046, "band_gap_with_spin_orbit_eV": 1.49, "least_direct_gap_with_spin_orbit_eV": 1.54, "dimensions_of_bonding": 3, "is_polar": false, "nearest_neighbours_Å": {"Pt–O": 2.01, "Sn–O": 2.01, "Ba–O": 2.88}, "neighbours": {"Ba1": "12 O (6 at 2.93 and 6 at 3.07 Å) [BaO₁₂ anticuboctahedron]", "Ba2": "12 O (3 at 2.88, 6 at 2.93 and 3 at 3.12 Å) [BaO₁₂ cuboctahedron]", "Pt1 and Pt2": "6 O at 2.01 to 2.03 Å [PtO₆ octahedron, angles 82 to 98°]", "Sn": "6 O (3 at 2.01 and 3 at 2.11 Å) [SnO₆ octahedron, angles 79 to 98°]", "O1 and O2": "1 Pt at 2.01 to 2.03 Å, 1 Sn at 2.01 to 2.11 Å (Pt–O–Sn 83 to 173°) and 4 Ba at 2.88 to 3.12 Å"}, "shortest_distances_of_other_pairs_Å": {"Pt–Sn": 2.75, "Ba–Sn": 3.46, "Ba–Pt": 3.56}, "lowest_mixture_of_other_formulas": [{"formula": "BaPtO3", "space_group": "P6_3cm", "share_of_atoms": 0.5, "formation_energy_eV_per_atom": -1.738, "structure_is_by_analogy": true}, {"formula": "BaSnO3", "space_group": "Pm-3m", "share_of_atoms": 0.5, "formation_energy_eV_per_atom": -2.463, "structure_is_from": "the Materials Project"}], "energy_above_that_mixture_meV_per_atom": 64}, "notes_on_the_results": {"notes": ["Through its 12 O, Ba1 shares faces with 7 Ba, 4 Pt and 3 Sn, and corners with 9 Ba and 3 Sn. Through its 12 O, Ba2 shares faces with 7 Ba, 3 Pt and 4 Sn, and corners with 9 Ba and 3 Pt. Through its 6 O, Pt1 shares faces with 8 Ba, and corners with 6 Sn. Through its 6 O, Pt2 shares faces with 6 Ba and 2 Sn, and corners with 6 Ba. Through its 6 O, Sn shares faces with 7 Ba and 1 Pt, and corners with 3 Ba and 3 Pt.", "No moments survive from a start with parallel spins.", "The band gap is indirect, from the zone-boundary point k = (0, 0.5, 1) to the zone-boundary point k = (0.5, 0, 0.5). The least direct gap lies at the zone-boundary point k = (0, 0.5, 1). Here k is in the reciprocal axes of the conventional cell."]}, "run_times": {"relaxation_and_ground_state": ["The learned potential PET-MAD, first guess at the structure, which DFT may not use (20 atoms): 16 s on 4 vCPUs (AMD EPYC).", "r²SCAN single point, 3 runs (20 atoms): from 6 s (25 k-points) to 25 s (196 k-points) on 4 vCPUs (AMD EPYC), summing to 48 s.", "r²SCAN relaxation (20 atoms, 32 k-points, 7 steps): 19 s on 4 vCPUs (AMD EPYC).", "r²SCAN single point with band energies, 2 runs (20 atoms, 32 k-points): 7 s (bands at 44 k-points) and 8 s (bands at 41 k-points) on 16 vCPUs (AMD EPYC).", "r²SCAN single point with band energies (20 atoms, 32 k-points, bands at 11 k-points): 12 s on 4 vCPUs (AMD EPYC).", "r²SCAN+SOC single point with band energies (20 atoms, 25 k-points, bands at 10 k-points): 10 s on 16 vCPUs (AMD EPYC).", "Together these used 13 vCPU-minutes."]}}